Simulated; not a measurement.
{"formula": "NaMg2InF8", "space_group": "Cmmm", "property": "orbital make-up of the electronic states", "method": {"name": "r²SCAN, with Löwdin's projections of the states", "program": "our DFT code", "known_error": "In our tests on 61 crystals, our DFT code and VASP agreed within 0.05 eV on a centre and 1 point on a share nine times in ten, but another choice of orbitals often changes a share by 10 to 60% of itself, and typically moves a centre by 0.1 eV, or by 0.3 for an early metal's d and 0.7 for a metal's p."}, "notes": ["Our DFT code projects the states on free atoms' orbitals, made orthogonal by Löwdin's method, and our own script averages over energy, so counts and shares are approximate.", "A shell's centre is the mean energy of the middle 80% of its filled states, over all its element's atoms, and its marks are the means around their 10% and 90% points. Its count includes its share of the bonds, so a formally empty shell has one too.", "What a shell has below the lowest energy that is counted, as in the 2s bands of N, O and F, is left out, so its count can be short.", "Energies are from the valence-band top, and states are counted down to −12 eV, or −17 for In 5s. A shell may have gaps between its marks, so its centre is a mean and needn't be a level. Weight in a distant band can pull a mark far out, and the centre too.", "The shares of the highest filled and the lowest empty state are means over any states that are degenerate with them. Those within 0.3 eV can differ, since a flatter band nearby can outweigh that state.", "These states are calculated without spin–orbit coupling, which would split In 5p.", "The remaining notes are on the crystal's structure and ground state.", "The gap of a halide in r²SCAN is typically 25 to 35% too narrow, by our tests."], "caution": "Some of these results are doubtful; see the notes after them.", "structure": {"cell": {"a": 6.805, "b": 6.86, "c": 6.364}, "sites": [["Na", "2a", 0, 0, 0], ["Mg", "4l", 0, 0.5, 0.2392], ["In", "2d", 0, 0, 0.5], ["F", "4i", 0, 0.3183, 0], ["F", "4j", 0, 0.3102, 0.5], ["F", "8o", 0.2113, 0, 0.2685]], "relaxed_in": "r²SCAN", "starting_structure": "a calculated one from the Alexandria database"}, "values": {"filled_shells": {"In 5s": {"electrons_per_atom": 0.4, "centre_eV": -4.6, "lower_mark_eV": -4.8, "upper_mark_eV": -3.8}, "In 5p": {"electrons_per_atom": 0.5, "centre_eV": -2.9, "lower_mark_eV": -3.6, "upper_mark_eV": -1.8}, "F 2p": {"electrons_per_atom": 5.8, "centre_eV": -1.6, "lower_mark_eV": -3.3, "upper_mark_eV": -0.4}}, "shares_within_0.3_eV_of_the_valence_band_top_percent": {"F 2p": 99, "the rest": 1}, "shares_within_0.3_eV_of_the_conduction_band_bottom_percent": {"In 5s": 42, "F 2p": 11, "In 5p": 1, "the rest": 46}, "shares_of_the_highest_filled_state_percent": {"F 2p": 99, "the rest": 1}, "shares_of_the_lowest_empty_state_percent": {"In 5s": 40, "F 2p": 9, "the rest": 51}}, "ground_state": {"method": "r²SCAN", "program": "our DFT code", "energy_above_hull_meV_per_atom": 28, "magnetic_order": "none"}, "notes_on_the_results": {"notes": ["The rest of the states lies in shells that aren't named, such as most elements' outer s, or in no orbital, as between the atoms. At the conduction-band bottom it is so large that the named shells are a poor description. Most metals' empty p shells aren't projected on, so their neighbours' counts and shares take in part of that weight."]}, "run_times": {"this_property": ["Our DFT code, r²SCAN single point with density of states (12 atoms, 100 k-points, 1,296-point k-mesh for the density of states): 10 s on 16 vCPUs (Intel Xeon)."]}}